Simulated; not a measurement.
{"formula": "GaAl2Te3", "space_group": "C2/m", "property": "refractive index and optical absorption", "method": {"name": "r²SCAN+rVV10 by independent particles, moved to HSE06's gap, without excitons, local fields, phonons or spin–orbit coupling", "program": "dft", "known_error": "In our tests on 54 crystals with direct gaps over 1.2 eV, it missed the refractive index measured below the gap by 3% on average, while Abbe numbers were about a quarter too high, and absorption near the edge was often only half the measured."}, "notes": ["Local fields would lower the index and the absorption most for light polarised perpendicular to its layers. In our tests on four layered semiconductors, that index less the one within the layers was 0.2 to 0.6 too high, so a large birefringence may be half the real one, and a small one many times too small or of the wrong sign. If p, d or f levels of Te form a band edge, spin–orbit coupling mixes them, which can brighten a weak or forbidden transition, though not one that parity forbids, and can shrink the spread between polarisations.", "The onsets share the error of HSE06's gap. In our tests on 150 semiconductors to which it gave 1 to 4 eV, HSE06 missed the measured gap by 0.3 eV on average, and was up to about 1 eV too narrow in ionic ones.", "Coordinates of k are in the reciprocal axes of the conventional cell.", "The remaining notes are on the crystal's structure and ground state.", "The gap in r²SCAN+rVV10 is typically 20 to 30% too narrow, by our tests."], "caution": "Some of these results are doubtful; see the notes after them.", "values": {"refractive_index_at_long_wavelengths": 2.81, "electronic_permittivity": 7.87, "refractive_index_at_589_nm": 3.17, "refractive_index_at_589_nm_by_polarisation": {"at 32° from a": 3.03, "along b": 3.17, "at 50° from c": 3.3}, "birefringence_at_long_wavelengths": 0.134, "birefringence_at_589_nm": 0.276, "abbe_number": null, "onset_of_direct_absorption_at_1_per_μm_eV": 2.22, "onset_above_band_gap_eV": 0.27, "onset_of_direct_absorption_at_10_per_μm_eV": 2.95, "direct_absorption_at_589_nm_per_μm": 0.62, "efficiency_of_an_ideal_solar_cell_0.5_μm_thick_by_direct_absorption_percent": 17.3}, "structure": {"cell": {"a": 17.944, "b": 4.093, "c": 10.714, "beta": 107.78}, "sites": [["Ga", "4i", 0.0635, 0, 0.0833], ["Al", "4i", 0.2565, 0, 0.6974], ["Al", "4i", 0.3602, 0, 0.5807], ["Te", "4i", 0.0433, 0, 0.3218], ["Te", "4i", 0.3425, 0, 0.3251], ["Te", "4i", 0.3469, 0, 0.9466]], "relaxed_in": "r²SCAN+rVV10", "starting_structure": "a calculated one from the Open Quantum Materials Database"}, "ground_state": {"method": "r²SCAN+rVV10", "program": "dft", "energy_above_hull_meV_per_atom": 10, "magnetic_order": "none"}, "notes_on_the_results": {"notes": ["Every transition is moved up by 0.39 eV, which makes the least direct gap 2.00 eV, as in HSE06. The band gap in HSE06 is 1.95 eV, and without phonons nothing is absorbed between the two.", "The transition across r²SCAN+rVV10's least direct gap, at a point near k = (0.74, 0, 0.14), is weak: its Kane energy 2|p|²/m is 0.64 eV, as a mean over polarisations. The first transition at that point whose mean Kane energy is 1 eV or more lies 0.27 eV higher.", "Some polarisation reaches 1 per μm at 2.04 eV, and at 2.61 eV all of them do, a spread of 0.57 eV. The first polarisation lies perpendicular to the bc plane and the last along b, 90° apart.", "Up to 9 eV, the mean ε₂, smoothed by 0.1 eV, has a peak of 18 at 4.9 eV.", "Light of 589 nm lies above the direct gap, so the index there is the real part of a complex one, which we haven't tested and which can change fast with the wavelength. The mean index rises by 0.3038 from 656 to 486 nm, for an Abbe number of 7.1, which doesn't count, since the crystal absorbs at or near those wavelengths.", "Sunlight (AM1.5G) offers 15.7 mA/cm² above the band gap of 1.95 eV, of which a film 500 nm thick on a mirror, with no reflection at its front, absorbs 11.4. With only the radiative loss of a perfect absorber with that gap, a film's efficiency would be 17.3%.", "Spin–orbit coupling, which is left out, narrows the least direct gap by 0.06 eV, and may move the onsets by as much.", "The remaining notes are on the crystal's structure and ground state.", "Another structure of this formula, one from OQMD in space group C2/m too but with its atoms arranged differently, lies 10 meV per atom below the crystal."]}, "run_times": {"this_property": ["HSE06 single point with band energies (12 atoms, 36 k-points, bands at 7 k-points): 24 s on 16 vCPUs (AMD EPYC).", "r²SCAN+rVV10 single point with independent-particle optics (12 atoms, 60 k-points, 133 bands, k·p interpolation between the k-points): 2.5 min on 4 vCPUs (Intel Xeon).", "r²SCAN+rVV10 single point with independent-particle optics (12 atoms, 60 k-points, 1 k-point for the optics, 24 empty bands): 70 s on 4 vCPUs (Intel Xeon).", "Together these used 21 vCPU-minutes."]}}